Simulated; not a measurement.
{"property": "migration barrier of a dopant or an impurity", "host": "Ru", "host_structure": "hcp", "guest": "Re", "defect": "Re on a site of Ru, paired with a vacancy of Ru", "definition": "The highest point of the lowest path that was found on which the guest can travel without end in at least one direction, counted from the defect's lowest form (a form is a relaxed local minimum). As for diffusion in equilibrium, the path needn't pass through that form, though a guest that starts there has to get out of it first. Only paths on which the vacancy stays within 3.8 Å of the guest's site count, so the path has any way that the vacancy needs round the guest as well as their exchange. It leaves out the energy to form the vacancy.", "method": "Plane-wave PAW DFT in our DFT code, on the host's r²SCAN lattice, with the supercell fixed and all atoms free. Forms were relaxed from many starts and joined by climbing-image elastic bands, in r²SCAN at 420 eV, in 96 sites with 2×2×2 k-points. In all it took 8 relaxations and 10 bands in r²SCAN. r²SCAN's barrier is from single points on the deciding structures, at 520 eV with 4×4×4 k-points. It has no spin polarisation. There is no zero-point, thermal, spin–orbit or added dispersion term.", "known_errors": "r²SCAN missed 10 measured activation energies of solutes in Cu and Al by 0.23 eV on average (at worst 0.56 too low). No other host was checked. The search can miss a lower form or path. A second one, with other random starts and twice the effort, moved 3 of 97 barriers by over 0.1 eV. VASP, on the same structures, came within 0.02 eV of 18 r²SCAN barriers of closed-shell defects in hosts with a gap, on average, and 0.11 at worst.", "migration_barrier_eV": {"r2SCAN": 2.4}, "r2SCAN_barrier_is_for_travel": "in all three dimensions", "highest_hop_in_which_the_guest_moves": {"top_over_the_lowest_form_eV": {"r2SCAN": 2.4}, "top_over_its_own_lower_end_in_r2SCAN_as_relaxed_eV": 2.4}, "diffusion_by_thermal_vacancies": {"about": "The activation energy is the formation energy, less the binding (positive if they attract), plus the migration barrier, all in r²SCAN.", "r2SCAN_vacancy_formation_eV": 2.89, "r2SCAN_binding_of_the_lowest_pair_eV": 0.02, "r2SCAN_activation_energy_eV": 5.27}, "directions": {"about": "These are r²SCAN's as relaxed, and those by extent count from form A. Directions and planes are in the conventional cell, and stand for their equivalents, which together may span more dimensions than one path does. All but the lowest had a lighter search, and so are upper bounds.", "r2SCAN_barriers_by_extent_of_travel_eV": {"in all three dimensions": 2.49}}, "path": {"about": "Structures and energies here are r²SCAN's as relaxed, before the final single points, and energies count from form A. A letter stands for all of a form's copies by symmetry, and a hop may be taken either way. Up to five of the lowest forms are listed, with those on the path. Other atoms than those named may lie well off their sites. A hop's end can differ from its form's energy, since with few k-points the copies do, and since nearly alike structures count as one form.", "forms": {"A": {"r2SCAN_energy_eV": 0.0, "is": "Re on a site of Ru, with a site of Ru empty 3.8 Å from its own. Nearest to the guest are 12 Ru at 2.62 to 2.72 Å."}, "B": {"r2SCAN_energy_eV": 0.1, "is": "Re on a site of Ru, with a site of Ru empty 2.6 Å from its own. Nearest to the guest are 11 Ru at 2.63 to 2.76 Å."}, "C": {"r2SCAN_energy_eV": 0.11, "is": "Re on a site of Ru, with a site of Ru empty 2.7 Å from its own. Nearest to the guest are 11 Ru at 2.63 to 2.73 Å."}}, "hops": [{"hop": 1, "between": ["C", "A"], "largest_moves": "Ru by 2.6 Å", "r2SCAN_energies_along_it_eV": [0.11, 0.59, 1.82, 2.4, 1.66, 0.5, 0.06]}, {"hop": 2, "between": ["B", "C"], "largest_moves": "Ru by 2.6 Å", "r2SCAN_energies_along_it_eV": [0.1, 0.57, 1.8, 2.44, 1.64, 0.65, 0.17], "is_the_highest": true}, {"hop": 3, "between": ["B", "B"], "largest_moves": "Re by 2.5 Å", "r2SCAN_energies_along_it_eV": [0.1, 0.58, 1.88, 2.49, 1.79, 0.57, 0.1]}], "a_sequence_of_hops_that_repeats": [1, 2, 3, 2, 1], "at_the_highest_saddle": "Nearest to the guest are 11 Ru at 2.42 to 2.84 Å."}, "r2SCAN_as_relaxed_by_sites_in_the_supercell_eV": {"96": 2.49}, "structures": {"about": "The cells are the host's r²SCAN ones. The atoms are those within 4.5 Å of the guest, in Å from it, as r²SCAN relaxed them. The saddle needn't lie beside the lowest form.", "space_group": "P6_3/mmc (194)", "conventional_cell_ang": [[2.704, 0.0, 0.0], [-1.352, 2.342, 0.0], [0.0, 0.0, 4.261]], "supercell_ang": [[10.817, 0.0, 0.0], [-5.408, 9.368, 0.0], [0.0, 0.0, 12.784]], "lowest_form": ["Re 0.00 0.00 0.00", "Ru 1.34 -0.78 2.11", "Ru -0.02 1.57 2.12", "Ru 1.34 -0.78 -2.13", "Ru -1.38 -0.78 2.11", "Ru -0.01 1.57 -2.13", "Ru -1.37 -0.78 -2.14", "Ru 1.38 2.32 -0.01", "Ru 2.71 0.03 -0.01", "Ru 1.34 -2.36 -0.02", "Ru -1.36 -2.35 -0.02", "Ru -1.38 2.34 -0.02", "Ru -2.72 0.00 -0.02", "Ru -0.02 -3.12 2.12", "Ru 2.69 1.56 -2.15", "Ru -2.73 1.56 2.12", "Ru -0.02 -3.12 -2.15", "Ru -2.72 1.56 -2.15", "Ru 0.00 0.00 4.23", "Ru 0.00 0.00 -4.27"], "highest_saddle": ["Re 0.00 0.00 0.00", "Ru 1.38 -1.62 1.15", "Ru 0.05 1.52 -2.08", "Ru -1.31 -0.87 -2.06", "Ru 1.41 -0.89 -2.02", "Ru 0.05 1.48 2.19", "Ru -1.32 2.29 0.07", "Ru -2.65 -0.08 0.07", "Ru 1.42 2.26 0.08", "Ru -1.26 -0.88 2.19", "Ru -1.25 -2.43 0.08", "Ru 2.84 0.00 0.00", "Ru -2.65 1.48 -2.06", "Ru -2.65 1.47 2.21", "Ru 2.76 1.51 -2.08", "Ru 0.08 -3.19 -2.06", "Ru 2.76 1.47 2.20", "Ru -0.02 -3.30 2.28", "Ru 0.06 -0.09 -4.18", "Ru 0.09 -0.11 4.33"]}, "warnings_in_any_run_including_those_set_aside": {"cutoff_below_recommended": "The cutoff of 420 eV is below the recommended 500 eV.", "neb_end_point": "The last end point has a residual force of 0.184 eV/Å, so the barrier from this end point is underestimated."}, "run_times": ["a stretch of the search, which is many r²SCAN relaxations and elastic bands, in our DFT code (95 atoms): 5,826 s on 16 vCPUs (AMD EPYC).", "r²SCAN single point, at the higher cutoff and on the finer mesh, in our DFT code, 5 runs (95 atoms): 255 to 299 s each on 16 vCPUs (AMD EPYC).", "r²SCAN relaxation and single point of a cell without the pair, in our DFT code, 3 runs (95 to 96 atoms): 324 to 405 s each on 16 vCPUs (AMD EPYC)."]}